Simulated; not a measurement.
{"formula": "CsBaYCl6", "space_group": "P-31c", "property": "spin–orbit splittings at the band edges", "method": {"name": "r²SCAN with spin–orbit coupling", "program": "dft", "known_error": "In our tests on 11 semiconductors with no atom heavier than tellurium, r²SCAN's split-off energies were typically 5% under the measured ones (in Carrier and Wei, arXiv:cond-mat/0403409), while its gaps are usually too narrow, and its spin splittings have had only one test against measurement (Sakano et al., arXiv:1205.3005)."}, "notes": ["The bands, and so the gap, were made self-consistent with spin–orbit coupling, with no atom moved.", "The crystal has an inversion, which with time reversal keeps every level twofold, so no band's spins are split.", "The remaining notes are on the crystal's structure and ground state.", "The gap of a halide in r²SCAN+rVV10 is typically 25 to 35% too narrow, by our tests."], "structure": {"cell": {"a": 7.693, "c": 13.151}, "sites": [["Cs", "2b", 0, 0, 0], ["Ba", "2c", "1/3", "2/3", 0.25], ["Y", "2d", "2/3", "1/3", 0.25], ["Cl", "12i", 0.0403, 0.3988, 0.6345]], "relaxed_in": "r²SCAN+rVV10", "starting_structure": "a calculated one from the Alexandria database"}, "values": {"r²SCAN_gap_without_the_coupling_eV": 5.96, "r²SCAN_gap_with_the_coupling_eV": 5.95, "valence_top_at": "M", "conduction_bottom_at": "M", "valence_spin_splitting_meV": 0, "valence_spin_splitting_coefficient_α_eV_Å": 0, "conduction_spin_splitting_meV": 0, "conduction_spin_splitting_coefficient_α_eV_Å": 0}, "ground_state": {"method": "r²SCAN+rVV10", "program": "dft", "energy_above_hull_meV_per_atom": 88, "magnetic_order": "none"}, "notes_on_the_results": {"notes": ["Without the coupling, neither edge is a threefold level that lies clear of the other bands, so no split-off energy is given."]}, "run_times": {"this_property": ["r²SCAN single point, 2 runs (18 atoms): 11 s (18 k-points) and 16 s (75 k-points) on 4 vCPUs (Intel Xeon).", "r²SCAN single point with band energies (18 atoms, 18 k-points, bands at 20 k-points): 10 s on 16 vCPUs (Intel Xeon).", "r²SCAN single point with band energies (18 atoms, 18 k-points, bands at 9 k-points): 15 s on 4 vCPUs (Intel Xeon).", "r²SCAN+SOC single point with band energies (18 atoms, 18 k-points, with a search for the band edges over many further k-points): 12 s on 16 vCPUs (AMD EPYC).", "Together these used 8.7 vCPU-minutes."]}}